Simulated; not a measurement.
{"formula": "MgAgZnAl2", "space_group": "I4mm", "property": "Bader charges", "method": {"name": "r²SCAN, with Bader's analysis of the density", "program": "our DFT code", "known_error": "In our tests on over 100 crystals, our DFT code's and VASP's mean charges of an element differed by 0.01 e in the median, and by about 0.3 e at most, in perchlorates, where our DFT code's match a calculation with all the electrons."}, "notes": ["A Bader charge is not an oxidation state: in a salt it's usually smaller, and in an alloy it also counts how the atoms share the space.", "Our own script averages the atoms' charges, and gives any maximum of the density on a bond between two like atoms of a non-metal or metalloid to those atoms.", "Electrons between the atoms, as in an electride, count as an atom's unless the density has a maximum there."], "values": {"mean_charges_e": {"Mg": 1.57, "Ag": -1.7, "Zn": -1.33, "Al": 0.73}, "mean_basin_volumes_Å3": {"Mg": 7.5, "Ag": 30.2, "Zn": 25.0, "Al": 14.0}}, "structure": {"cell": {"a": 3.845, "c": 12.273}, "sites": [["Mg", "2a", 0, 0, 0], ["Ag", "2a", 0, 0, 0.3931], ["Zn", "2a", 0, 0, 0.5998], ["Al", "4b", 0, 0.5, 0.2417]], "relaxed_in": "r²SCAN", "starting_structure": "a calculated one from the Alexandria database"}, "ground_state": {"method": "r²SCAN", "program": "our DFT code", "energy_above_hull_meV_per_atom": 116, "magnetic_order": "none"}, "run_times": {"this_property": ["Our DFT code, r²SCAN single point with Bader charges (5 atoms, 972 k-points): 22 s on 4 vCPUs (Intel Xeon)."]}}